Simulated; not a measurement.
{"formula": "Y3O4Br", "space_group": "Cmcm", "property": "point defect", "of": {"defect": "N on O's site", "site": ["O", "8f", 0, 0.27, 0.0896]}, "method": {"name": "r²SCAN supercell at one k-point, searched from several starting structures in PBEsol, relaxed in VASP, given its energies by single points in our DFT code, corrected for its size, and set against HSE06's band edges", "program": "VASP 6.6.1 for the supercells' structures, with our DFT code for their energies, our DFT code for the band edges and the permittivity, and pydefect 0.10.1 for the correction", "known_error": "Twenty-four acceptors' levels were 0.26 eV from measured ones on average, and mostly too deep; formation energies were 0.5 eV off for Schottky and Frenkel pairs, nearly all in halides, and a like calculation of neutral oxygen vacancies was 0.8 eV off. All those tests but the oxygen vacancies' had VASP's energies for the supercells, and not our DFT code's. The cells weren't relaxed again in our DFT code, which would usually change the energies only slightly. A capture's relaxation and emission peak are more sensitive to that."}, "notes": ["The remaining notes are on the crystal's structure and ground state.", "The gap in r²SCAN is typically 20 to 30% too narrow, by our tests."], "caution": "Some of these results are doubtful; see the notes after them.", "values": {"host_band_gap_eV": 5.77, "stable_charges": null, "transition_levels": [{"charges": "+3/+2", "above_valence_band_eV": null, "below_conduction_band_eV": null}, {"charges": "+2/+1", "above_valence_band_eV": null, "below_conduction_band_eV": null}, {"charges": "+1/0", "above_valence_band_eV": null, "below_conduction_band_eV": null}, {"charges": "0/-1", "above_valence_band_eV": 2.3, "below_conduction_band_eV": 3.47}], "formation_energy_with_fermi_level_at_valence_band_top_eV": {"+3": null, "+2": null, "+1": null, "0": 2.33, "-1": 4.63}, "formation_energy_with_fermi_level_in_mid_gap_eV": 1.75, "growth_for_these_energies": {"favours_the_defect": "most", "chemical_potentials_from_elements_at_0_K_eV": {"N": -1.03, "O": -4.53}, "in_equilibrium_with": ["N₂ gas at 1000 K and 1 bar", "solid Y₂O₃ from the Materials Project", "solid YN from the Materials Project"]}, "unpaired_electrons": {"+3": null, "+2": null, "+1": 0, "0": 1, "-1": 0}, "capture_of_a_carrier": {"charge_before": 0, "captures": "electron", "zero_phonon_line_eV": 3.47, "relaxation_energy_eV": 0.99, "mean_phonon_energy_meV": 44, "huang_rhys_factor": null, "classical_barrier_to_nonradiative_capture_eV": null, "emission_peak_if_radiative_eV": 2.49, "emission_width_at_300_K_eV": 0.59}}, "structure": {"cell": {"a": 4.064, "b": 11.721, "c": 11.616}, "sites": [["Y", "4c", 0, 0.3819, 0.25], ["Y", "8f", 0, 0.3141, 0.603], ["O", "4c", 0, 0.5666, 0.25], ["O", "4c", 0, 0.809, 0.25], ["O", "8f", 0, 0.27, 0.0896], ["Br", "4a", 0, 0, 0]], "relaxed_in": "r²SCAN", "starting_structure": "a calculated one from the Materials Project"}, "ground_state": {"method": "r²SCAN", "program": "our DFT code", "energy_above_hull_meV_per_atom": 0, "magnetic_order": "none"}, "notes_on_the_results": {"notes": ["Charges from +3 to −1 were calculated, in a supercell of 80 atoms whose images lie 11.6 Å apart. There, at one mean-value k-point, away from Γ, VASP relaxed 21 defect structures with PBEsol, and then, with r²SCAN, the best at each charge that the defect held. A relaxation stops, often at its first step in the second functional, once it is predicted to gain under 4 meV more in the first or 8 meV in the second, and that gain is counted. One that runs out of steps may have up to 50 meV left. The size correction (after Kumagai and Oba) uses a static permittivity of 9.4 to 15.0 by axis. Of three sites it is on the one that is lowest at a charge of −1, by 0.03 and 0.40 eV in PBEsol. Its other charges were started only there, and on another site its levels may differ.", "Aligned by the mean electrostatic potential, HSE06's valence-band top lies 0.73 eV below r²SCAN's, and its conduction-band bottom 0.09 eV above r²SCAN's, whose gap is 4.95 eV with the supercell's settings. Unless it is said below, a deep level stays put while those edges move, so its depth changes by that edge's shift.", "The formation energies and levels are from single points in our DFT code with r²SCAN, at the same k-point, on the structures that VASP relaxed: the perfect cell's and the defect's at charges of +3, +2, +1, 0 and −1. The elements' energies are our DFT code's too, as the chemical potentials are. The structures, the spins, the orbitals that decide which states count and the relaxation that follows a capture are VASP's. So are r²SCAN's own gap and band edges above.", "At a charge of −1, it has 4 Y at 2.21 to 2.25 Å, where O had 4 Y at 2.26 to 2.30 Å. At a charge of 0, with one unpaired electron and 75% of the atoms' spin on one N, it has 4 Y at 2.31 to 2.35 Å, where O had 4 Y at 2.26 to 2.30 Å. At a charge of +2, with one unpaired electron and 65% of the atoms' spin on one N, it has 1 O at 1.40 Å and 2 Y at 2.34 Å, where O had 4 Y at 2.26 to 2.30 Å (of which 2 Y are now 2.79 to 2.95 Å away), and lies 0.8 Å off the site. At a charge of +3, with two unpaired electrons and 88% of the atoms' spin on one N and one O, it has 1 O at 1.28 Å, where O had 4 Y at 2.26 to 2.30 Å (of which 4 Y are now 2.59 to 2.72 Å away), and lies 0.4 Å off the site, and one O atom has moved 1.1 Å towards the defect's site.", "At a charge of 0 the defect can capture an electron from the conduction-band bottom, which frees 3.47 eV. The atoms then move, by 3.2 amu^½ Å in mass-weighted distance, and give 0.99 eV to phonons, so the emission peaks at 2.49 eV. Of that relaxation, 0.31 eV is the correction for the cell's size, mostly for the ions' polarisation beyond it. The motion and its forces are only those within the cell. By the forces that set off that motion, the phonons' mean energy is 44 meV. That makes the band 0.49 eV wide at half its height in the cold, and 0.59 eV at 300 K. The classical barrier to capture and the Huang–Rhys factor are too sensitive to the small forces that were left on the initial structure to be given. Any error in HSE06's gap passes into these energies. Stiff modes rule the phonons' mean energy, so a Huang–Rhys factor made from it would be a lower bound. In our tests in GaN, this method's emission peaks were 0.15 to 0.9 eV too low.", "The closed shell at a charge of +1 came out unstable beside a stable open one, from whose structure it wasn't started. So a lower form or spin of it may have been missed, and its energy and levels aren't settled.", "These numbers aren't settled, and are only for information. With the Fermi level at the valence-band top, the formation energy came out at 0.91 eV at a charge of +1.", "Br₂, N₂ and O₂ are taken as no richer than at 1000 K and 1 bar, and all else is at 0 K. With the Fermi level near enough to the valence-band top, or less than 1.14 eV below the conduction-band bottom, its energy is below zero, so it would form until it had pushed the Fermi level back.", "Its structure at a charge of +1 isn't described here, and may differ by bonds that are broken or made. Each charge's spin was chosen at a k-point that splits degenerate levels, and in PBEsol unless another came close there, so a higher one may be the true one. Only the nearest neighbours are listed, so longer bonds may be left out. HSE06 often makes so wide a gap too narrow, by a few tenths of an eV or, in the widest, by over 2 eV, so levels may lie further from one edge or both than is given, and one just inside the true gap may be missed. The edges' error also passes into the formation energies of charged states, and of those with a shallow or localised carrier.", "With two or more holes, this defect may have a lower structure than the search found, since the atoms around it can then bond or move in more ways than were tried. So the values that this is likeliest to change aren't given, and the others are for the structures that were found."]}, "run_times": {"this_property": ["Our DFT code, r²SCAN single point (16 atoms, 40 k-points): 7 s on 4 vCPUs (Intel Xeon 6975P-C).", "Our DFT code, HSE06 single point with band energies (16 atoms, 24 k-points, bands at 1 k-point): 62 s on 16 vCPUs (AMD EPYC).", "Our DFT code, r²SCAN single point with band energies (16 atoms, 96 k-points, bands at 4 k-points): 12 s on 4 vCPUs (AMD EPYC).", "Our DFT code, r²SCAN DFPT Γ-point phonons, permittivity and Born charges with their ground state (16 atoms, 40 k-points, further k-points of its own for the field's response): 46 s on 16 vCPUs (AMD EPYC).", "pydefect, finite-size charge corrections, 26 runs: 2 to 3 s each on 4 vCPUs (AMD EPYC), summing to 74 s.", "Our DFT code, r²SCAN single point, 6 runs (80 atoms, 1 k-point): from 14 s to 1.9 min (spin-polarised) on 4 vCPUs (Intel Xeon), summing to 6.3 min.", "Its runs, timed or not, include those on the perfect crystal, and any on an element, but not those behind its hull of competing phases."]}}